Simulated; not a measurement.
{"formula": "Y2Ga3Al3(BO3)8", "space_group": "P1", "property": "Bader charges", "method": {"name": "r²SCAN, with Bader's analysis of the density", "program": "our DFT code", "known_error": "In our tests on over 100 crystals, our DFT code's and VASP's mean charges of an element differed by 0.01 e in the median, and by about 0.3 e at most, in perchlorates, where our DFT code's match a calculation with all the electrons."}, "notes": ["Sites are numbered by element in the order of the structure's list, and are given only where an element's atoms differ by 0.05 e or more.", "A Bader charge is not an oxidation state: in a salt it's usually smaller, and in an alloy it also counts how the atoms share the space.", "Our own script averages the atoms' charges, and gives any maximum of the density on a bond between two like atoms of a non-metal or metalloid to those atoms.", "The remaining notes are on the crystal's structure and ground state.", "The gap in r²SCAN is typically 20 to 30% too narrow, by our tests."], "values": {"mean_charges_e": {"Y": 2.32, "Ga": 2.09, "Al": 2.61, "B": 2.43, "O": -1.59}, "charges_of_unlike_sites_e": {"O1": -1.59, "O2": -1.63, "O3": -1.52, "O4": -1.6, "O5": -1.54, "O6": -1.63, "O7": -1.63, "O8": -1.59, "O9": -1.54, "O10": -1.54, "O11": -1.59, "O12": -1.6, "O13": -1.63, "O14": -1.51, "O15": -1.6, "O16": -1.6, "O17": -1.54, "O18": -1.63, "O19": -1.54, "O20": -1.68, "O21": -1.54, "O22": -1.63, "O23": -1.59, "O24": -1.67}, "mean_basin_volumes_Å3": {"Y": 12.5, "Ga": 6.8, "Al": 3.2, "B": 1.4, "O": 12.7}}, "structure": {"cell": {"a": 5.924, "b": 5.945, "c": 11.177, "alpha": 98.12, "beta": 97.99, "gamma": 104.19}, "sites": [["Y", "1a", -0.0018, -0.0009, -0.0008], ["Y", "1a", 0.4986, 0.4968, 0.499], ["Ga", "1a", 0.2219, 0.6699, 0.2254], ["Ga", "1a", 0.4483, 0.5519, 0.999], ["Ga", "1a", 0.7234, 0.1708, 0.7224], ["Al", "1a", 0.331, 0.7772, 0.7759], ["Al", "1a", 0.8307, 0.2752, 0.279], ["Al", "1a", 0.945, 0.0551, 0.499], ["B", "1a", 0.0268, 0.5854, 0.5277], ["B", "1a", 0.2493, 0.2497, 0.7476], ["B", "1a", 0.3038, 0.1929, 0.2505], ["B", "1a", 0.4159, 0.9731, 0.4731], ["B", "1a", 0.5288, 0.0815, 0.0286], ["B", "1a", 0.7516, 0.7514, 0.2531], ["B", "1a", 0.8069, 0.6966, 0.749], ["B", "1a", 0.9194, 0.4714, 0.9723], ["O", "1a", 0.0312, 0.1753, 0.6714], ["O", "1a", 0.0337, 0.7864, 0.8125], ["O", "1a", 0.1376, 0.5428, 0.0464], ["O", "1a", 0.1545, 0.3371, 0.255], ["O", "1a", 0.2095, 0.9697, 0.1833], ["O", "1a", 0.236, 0.6398, 0.6095], ["O", "1a", 0.2651, 0.1124, 0.4858], ["O", "1a", 0.3221, 0.473, 0.8188], ["O", "1a", 0.3631, 0.7601, 0.3957], ["O", "1a", 0.3827, 0.2263, 0.0154], ["O", "1a", 0.393, 0.0991, 0.7517], ["O", "1a", 0.4578, 0.8652, 0.9511], ["O", "1a", 0.5315, 0.2806, 0.3132], ["O", "1a", 0.5324, 0.68, 0.1783], ["O", "1a", 0.6401, 0.0506, 0.5421], ["O", "1a", 0.6552, 0.8387, 0.7507], ["O", "1a", 0.7146, 0.4725, 0.6826], ["O", "1a", 0.7365, 0.1366, 0.1113], ["O", "1a", 0.7748, 0.6169, 0.9838], ["O", "1a", 0.8271, 0.9737, 0.3256], ["O", "1a", 0.8654, 0.2605, 0.8935], ["O", "1a", 0.8858, 0.7353, 0.5132], ["O", "1a", 0.8919, 0.5972, 0.2538], ["O", "1a", 0.9523, 0.3633, 0.4546]], "relaxed_in": "r²SCAN", "starting_structure": "a calculated one from the Materials Project"}, "ground_state": {"method": "r²SCAN", "program": "our DFT code", "energy_above_hull_meV_per_atom": 5, "magnetic_order": "none"}, "run_times": {"this_property": ["Our DFT code, r²SCAN single point with Bader charges (40 atoms, 120 k-points): 60 s on 16 vCPUs (AMD EPYC)."]}}